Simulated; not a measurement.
{"formula": "Tl3TaS4", "space_group": "I-43m", "property": "relaxed structure and ground state", "method": {"name": "revPBE", "program": "dft", "in_general": "The crystal is relaxed with density functional theory in a plane-wave PAW code, using revPBE, a GGA functional, with spin. DFT starts from a learned potential's guess (PET-MAD or PET-OMat) where that lies near the starting structure, and from the starting structure too where the guess goes far. A few collinear magnetic orders are tried wherever a moment survives, and the relaxation keeps the starting symmetry unless such an order lowers it. All this is at 0 K, for perfectly ordered crystals, without zero-point energy, spin–orbit coupling, a Hubbard U or long-range dispersion forces.", "caveats": ["Spin–orbit coupling, which is left out, may narrow this gap. In our tests on 202 insulators with thallium, pooled over methods from PBE and r²SCAN to hybrids and G₀W₀, it took 0.15 eV off the gap in the median, and up to 1.0."]}, "structure": {"cell": {"a": 8.018}, "sites": [["Tl", "6b", 0, 0.5, 0.5], ["Ta", "2a", 0, 0, 0], ["S", "8c", 0.1654, 0.1654, 0.1654]], "relaxed_in": "revPBE", "starting_structure": "a measured one from the Crystallography Open Database", "before_relaxation": {"space_group": "I-43m", "cell": {"a": 7.67}, "sites": [["Tl", "6b", 0, 0.5, 0.5], ["Ta", "2a", 0, 0, 0], ["S", "8c", 0.18, 0.18, 0.18]]}}, "values": {"volume_Å3_per_atom": 32.22, "density_g_per_cm3": 5.94, "formation_energy_eV_per_atom": -0.702, "band_gap_eV": 2.59, "least_direct_gap_eV": 2.59, "magnetic_order": "none"}, "measured": ["Measured at an unlisted temperature: a = 7.670 Å (Crevecoeur, Acta Crystallographica 17, 757, 1964; COD 2310548). The relaxed volume is 14.2% larger. In the measured cell, the relaxed fractional coordinates put every atom within 0.20 Å of its measured place."], "notes_on_the_results": {"notes": ["Relaxed Tl₃TaS₄: space group I-43m, 8 atoms in the primitive cell, 32.22 Å³ per atom, 5.94 g/cm³", "Neighbours: Tl has 4 S at 3.27 Å [TlS₄, with angles of 70 and 132°]. Ta has 4 S at 2.30 Å [TaS₄ tetrahedron]. S has 1 Ta at 2.30 Å and 3 Tl at 3.27 Å.", "Formation energy: −0.702 eV per atom, from hcp Tl (space group P6_3/mmc), bcc Ta (space group Im-3m) and orthorhombic S₈ (space group Fddd).", "Magnetism: no moments survive from a start with parallel spins.", "Band gap (revPBE): 2.59 eV, direct, at H. Spin–orbit coupling, which is left out, may narrow this gap. In our tests on 202 insulators with thallium, pooled over methods from PBE and r²SCAN to hybrids and G₀W₀, it took 0.15 eV off the gap in the median, and up to 1.0."]}, "run_times": {"this_calculation": ["revPBE single point (8 atoms, 4×4×4 k-mesh, spin-polarised): 5 s on 4 vCPUs (AMD EPYC).", "revPBE relaxation, 2 runs (8 atoms): 8 s (6×6×6 k-mesh, 2 steps) and 9 s (4×4×4 k-mesh, 6 steps) on 4 vCPUs (AMD EPYC).", "revPBE single point with band energies, 2 runs (8 atoms, 32 k-points): 6 s (bands at 19 k-points) and 10 s (bands at 8 k-points) on 4 vCPUs.", "Together these used 2.5 vCPU-minutes."]}}